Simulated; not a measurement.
{"formula": "C7H8N2S", "space_group": "P2_1/c", "property": "Bader charges", "method": {"name": "r²SCAN+rVV10, with Bader's analysis of the density", "program": "our DFT code", "known_error": "In our tests on over 100 crystals, our DFT code's and VASP's mean charges of an element differed by 0.01 e in the median, and by about 0.3 e at most, in perchlorates, where our DFT code's match a calculation with all the electrons."}, "notes": ["Sites are numbered by element in the order of the structure's list, and are given only where an element's atoms differ by 0.05 e or more.", "A Bader charge is not an oxidation state: in a salt it's usually smaller, and in an alloy it also counts how the atoms share the space.", "Our own script averages the atoms' charges, and gives any maximum of the density on a bond between two like atoms of a non-metal or metalloid to those atoms.", "The remaining notes are on the crystal's structure and ground state.", "In a crystal of molecules, the gap in r²SCAN+rVV10 was typically 35 to 45% narrower than by G₀W₀ in our tests."], "structure": {"cell": {"a": 5.422, "b": 14.955, "c": 8.742, "beta": 90.08}, "sites": [["C", "4e", 0.0331, 0.1919, 0.3696], ["C", "4e", 0.0989, 0.1409, 0.0018], ["C", "4e", 0.104, 0.6569, 0.5921], ["C", "4e", 0.1387, 0.741, 0.6576], ["C", "4e", 0.2357, 0.2075, 0.4636], ["C", "4e", 0.2673, 0.2088, 0.0299], ["C", "4e", 0.3597, 0.5542, 0.7465], ["H", "4e", -0.0081, 0.6265, 0.1817], ["H", "4e", 0.123, 0.0754, 0.0526], ["H", "4e", 0.1036, 0.623, 0.8724], ["H", "4e", 0.3001, 0.7462, 0.2276], ["H", "4e", 0.3048, 0.5561, 0.9774], ["H", "4e", 0.3683, 0.1547, 0.4837], ["H", "4e", 0.3489, 0.5595, 0.5147], ["H", "4e", 0.4229, 0.1954, 0.1043], ["N", "4e", 0.2515, 0.5819, 0.875], ["N", "4e", 0.2801, 0.5877, 0.6125], ["S", "4e", 0.4081, 0.5223, 0.2494]], "relaxed_in": "r²SCAN+rVV10", "starting_structure": "a measured one from the Crystallography Open Database"}, "values": {"mean_charges_e": {"C": 0.16, "H": 0.21, "N": -1.32, "S": -0.16}, "charges_of_unlike_sites_e": {"C1": -0.04, "C2": -0.02, "C3": 0.35, "C4": -0.03, "C5": -0.05, "C6": -0.02, "C7": 0.9, "H1": 0.06, "H2": 0.06, "H3": 0.45, "H4": 0.06, "H5": 0.48, "H6": 0.07, "H7": 0.47, "H8": 0.05}, "mean_basin_volumes_Å3": {"C": 10.3, "H": 5.3, "N": 14.9, "S": 32.1}}, "ground_state": {"method": "r²SCAN+rVV10", "program": "our DFT code", "energy_above_hull_meV_per_atom": 159, "magnetic_order": "none"}, "notes_on_the_results": {"notes": ["The remaining notes are on the crystal's structure and ground state.", "Its volume ends 7% smaller than in the measured structure from which it began. The calculation leaves out thermal and zero-point expansion."]}, "run_times": {"this_property": ["Our DFT code, r²SCAN+rVV10 single point with Bader charges (72 atoms, 56 k-points): 43 s on 16 vCPUs (Intel Xeon)."]}}